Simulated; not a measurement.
{"material": "amorphous SiO₂/largely crystalline HfO₂ with an oxide layer of 50% B and 50% Y", "family": "dipole layers between amorphous silica and largely crystalline hafnia", "design": {"dopant": "B", "codopant": "Y", "share": 50}, "added_cations_1e14_per_cm2": {"B": 3.63, "Y": 3.63}, "method": "Learned potentials made this structure. NEP89 quenched the two films, and PET-MAD relaxed them, and then, with every mass set to 25 u, melted the middle of the stack at 5000 K, held it at 3200 K for 4.5 ps, cooled it to 1400 K in 9 ps and then to 100 K, and relaxed it. r²SCAN at 500 eV (PAW, Γ point, dipole correction) then relaxed it for up to 12 steps, towards 0.12 eV/Å. Atoms tagged 0 stayed where the potentials put them, and those tagged 2 moved as one body. The undoped stacks' and crystalline oxides' values were calculated beforehand in the DFT code, with the same PAW files. A threshold shift is the vacuum step of a blank, which is the same stack with a layer of HfO₂, less this stack's.", "check_against_measurements": "This method missed its check: for six elements, differences between mean shifts were 0.32 V off, where 0.25 was allowed and predicting no change gives 0.44. That supports a large change's direction, and not its size. The other quantities are unchecked. No measured shift was compared for B. Measured with Y alone, in other stacks: −0.14 V for 0.1 nm of its oxide, and −0.22 V for 0.7 nm (Zheng et al., IEEE Transactions on Electron Devices, 2022).", "limits": "There is no silicon channel, gate metal or fixed charge, and the layer was put at the interface by hand. The potentials have no explicit long-range electrostatics. PET-MAD's energies favour large dipoles more than r²SCAN's do, so it probably exaggerates differences between layers. The slab's free faces can set its gap. The melt's height is fixed by an assumed volume for each oxide, which the added thickness mostly repeats.", "note": "This is one small glass. Its step scatters from glass to glass by 0.6 to 1.2 V, depending on the layer, so only the mean of many is a prediction. A state's shares are as the DFT code divides it among the atoms, and another division would give other shares.", "zero_of_the_shifts": "The blank only adds HfO₂ to HfO₂, which should shift nothing, yet its vacuum step lies 0.26 ± 0.05 V from that of the stack with no layer, for an unknown cause. So the zero of these shifts is unsure by about that much, and those from the blank were mostly more negative than the measured ones. This layer's mean shift is negative from the blank and positive from the stack with no layer, so the calculation doesn't show which way it moves a threshold.", "threshold_shift_of_all_cells_V": {"mean": -0.194, "standard_error": 0.08, "cells": 128, "mean_from_the_stack_with_no_layer": 0.071}, "r2SCAN": {"vacuum_step_hafnia_less_silica_eV": -1.104, "slab_gap_eV": 4.23, "highest_filled_state_shares": {"Si": 0.0, "O": 0.96, "Hf": 0.04, "Y": 0.0, "B": 0.0}, "lowest_empty_state_shares": {"Si": 0.0, "O": 0.42, "Hf": 0.58, "Y": 0.0, "B": 0.0}, "threshold_shift_V": -0.497, "largest_force_left_eV_per_angstrom": 0.427, "dopants": {"B": {"effective_coordination_number": 2.72, "oxygen_bond_angstrom": 1.354, "share_of_its_oxygens_on_Si": 0.09, "share_of_its_oxygens_on_Hf": 0.73}, "Y": {"effective_coordination_number": 5.67, "oxygen_bond_angstrom": 2.296, "share_of_its_oxygens_on_Si": 0.33, "share_of_its_oxygens_on_Hf": 0.67}}, "Si_O_Si_bridges": 44, "oxygens_on_one_Si": 8, "O_O_bonds": 0}, "structure_from_the_learned_potentials": {"cell_angstrom": [10.5, 10.5, 29.0], "elements": "Si Si Si Si O Si O O O O O O O O Si O Si O O O O Si Si O Si O Si Si O Si O Si O O Si O O Si Si O Si O O O Si O Si O O O O O O O O Si O O O Si O O O O O O Si O O O Si O O O O Hf Hf Hf O O Hf O Hf O Hf O O Hf O O Hf Hf O O Hf Hf O O Hf Hf O O O O Hf O O Hf O Hf O O Hf O O O O O O O Hf O O O O Hf Hf O O O O O Hf Hf O O O O O O O O Hf Hf O O O O O O Y B O Y B O Y Y B B O O O O", "tags": "10110101010010101001100110010000001010010001110011011111001011010101111012222222211112211112212111111122111221212121221211121121221112221212222211111111111111111111", "positions_angstrom": [[1.273, 0.718, 16.484], [0.029, 0.477, 6.292], [4.398, 1.201, 11.025], [1.464, 1.015, 9.956], [0.359, 4.674, 5.653], [9.405, 2.448, 11.071], [9.82, 3.483, 7.675], [8.736, 1.156, 11.803], [0.684, 6.24, 7.863], [7.011, 9.709, 12.396], [0.181, 1.954, 5.641], [3.672, 9.9, 7.944], [10.275, 7.525, 10.078], [10.15, 7.222, 5.664], [4.598, 3.846, 9.613], [7.643, 7.976, 5.742], [10.322, 6.137, 9.222], [6.54, 6.491, 7.54], [8.519, 3.264, 5.372], [5.039, 10.479, 10.125], [1.274, 8.276, 12.208], [5.299, 6.483, 8.552], [2.772, 0.63, 7.343], [4.344, 5.037, 13.052], [8.325, 10.068, 11.55], [7.267, 3.893, 7.594], [9.726, 9.904, 8.813], [3.159, 5.102, 11.926], [4.418, 3.445, 8.043], [9.18, 8.419, 6.168], [9.658, 9.838, 5.493], [4.358, 3.107, 6.473], [4.987, 6.878, 5.461], [2.139, 1.494, 8.571], [0.23, 4.888, 11.867], [1.559, 10.446, 6.501], [3.657, 8.643, 13.081], [0.732, 6.16, 6.233], [6.57, 6.749, 5.952], [5.193, 7.981, 9.177], [3.713, 6.039, 6.124], [9.44, 8.628, 7.788], [3.912, 6.239, 7.728], [5.13, 2.51, 10.349], [4.251, 9.293, 9.362], [3.111, 6.615, 11.41], [8.556, 4.02, 8.549], [9.779, 0.637, 7.737], [4.734, 1.097, 12.571], [10.001, 6.285, 12.349], [2.232, 6.563, 5.731], [0.345, 2.048, 10.464], [5.478, 5.243, 9.601], [9.309, 8.887, 12.186], [8.47, 3.106, 9.896], [10.351, 7.761, 11.697], [7.074, 5.351, 5.301], [8.817, 5.601, 8.872], [9.732, 3.639, 12.153], [9.993, 3.36, 6.064], [0.476, 5.055, 10.258], [2.74, 1.072, 10.953], [3.708, 4.437, 5.776], [0.635, 10.111, 9.657], [3.584, 1.677, 6.384], [1.693, 4.695, 12.574], [7.146, 3.866, 5.97], [3.335, 4.202, 10.588], [3.047, 8.891, 10.367], [8.509, 9.932, 9.909], [2.832, 8.155, 11.795], [5.812, 2.971, 5.739], [2.484, 4.048, 18.431], [0.725, 6.632, 23.646], [7.729, 6.632, 23.639], [4.228, 0.013, 22.168], [5.977, 2.677, 23.269], [7.728, 0.015, 22.17], [5.978, 4.148, 21.876], [9.48, 6.676, 21.683], [9.477, 2.677, 23.275], [4.433, 2.549, 19.902], [2.334, 9.484, 19.069], [7.96, 5.928, 16.261], [9.626, 1.049, 19.476], [5.979, 6.676, 21.683], [9.478, 4.148, 21.885], [2.477, 2.373, 19.604], [3.448, 7.774, 18.327], [5.905, 0.57, 18.075], [5.054, 7.675, 19.867], [7.728, 5.263, 22.166], [7.724, 3.825, 23.696], [0.72, 5.323, 20.078], [0.728, 5.265, 22.171], [7.199, 5.7, 18.066], [9.198, 4.137, 17.695], [7.814, 5.296, 19.98], [10.108, 5.807, 16.472], [7.568, 9.713, 17.868], [3.097, 0.812, 18.446], [4.296, 9.69, 15.836], [2.474, 1.428, 21.686], [2.477, 9.401, 21.885], [9.627, 2.431, 16.398], [0.905, 0.074, 20.041], [0.392, 2.701, 19.934], [0.726, 0.015, 22.172], [5.98, 1.425, 21.686], [6.34, 1.935, 19.587], [2.474, 6.679, 21.688], [6.465, 3.546, 18.174], [4.228, 5.264, 22.167], [0.378, 3.97, 15.773], [4.229, 6.63, 23.641], [6.593, 7.713, 18.62], [9.477, 9.399, 21.88], [4.228, 3.822, 23.694], [4.14, 9.45, 20.1], [5.978, 9.397, 21.879], [4.353, 0.934, 16.761], [7.682, 0.172, 19.994], [8.261, 2.632, 19.816], [0.727, 1.382, 23.646], [0.946, 7.907, 19.14], [9.54, 4.228, 19.66], [2.478, 2.677, 23.272], [4.572, 3.115, 16.75], [7.726, 9.074, 23.696], [0.724, 9.075, 23.697], [9.539, 6.775, 18.258], [9.982, 7.107, 15.095], [2.275, 6.026, 19.052], [2.476, 7.927, 23.273], [4.228, 9.072, 23.695], [0.728, 3.825, 23.699], [9.415, 9.137, 18.645], [7.728, 1.382, 23.645], [1.696, 9.689, 16.963], [4.227, 1.38, 23.64], [2.478, 4.15, 21.882], [9.477, 1.428, 21.689], [5.978, 7.926, 23.269], [9.477, 7.926, 23.269], [3.614, 5.985, 15.088], [5.75, 6.716, 14.196], [1.669, 6.139, 17.03], [0.595, 1.577, 17.749], [8.583, 1.02, 17.612], [7.962, 2.64, 15.149], [2.599, 4.159, 16.149], [5.375, 3.98, 17.447], [5.864, 1.26, 15.171], [7.861, 7.457, 14.693], [6.899, 1.975, 15.133], [4.135, 5.888, 20.001], [5.28, 9.915, 13.651], [3.003, 7.897, 16.028], [4.633, 5.958, 14.101], [10.107, 7.946, 18.724], [0.079, 0.955, 15.419], [7.449, 9.074, 16.049], [2.559, 1.616, 15.976], [5.286, 5.345, 17.399]]}, "structure_after_r2SCAN": {"cell_angstrom": [10.5, 10.5, 29.0], "elements": "Si Si Si Si O Si O O O O O O O O Si O Si O O O O Si Si O Si O Si Si O Si O Si O O Si O O Si Si O Si O O O Si O Si O O O O O O O O Si O O O Si O O O O O O Si O O O Si O O O O Hf Hf Hf O O Hf O Hf O Hf O O Hf O O Hf Hf O O Hf Hf O O Hf Hf O O O O Hf O O Hf O Hf O O Hf O O O O O O O Hf O O O O Hf Hf O O O O O Hf Hf O O O O O O O O Hf Hf O O O O O O Y B O Y B O Y Y B B O O O O", "tags": "10110101010010101001100110010000001010010001110011011111001011010101111012222222211112211112212111111122111221212121221211121121221112221212222211111111111111111111", "positions_angstrom": [[1.002, 1.249, 15.702], [0.029, 0.477, 6.292], [4.383, 1.22, 11.0], [1.456, 1.026, 9.953], [0.359, 4.674, 5.653], [9.411, 2.459, 11.055], [9.82, 3.483, 7.675], [8.73, 1.154, 11.753], [0.684, 6.24, 7.863], [6.977, 9.699, 12.278], [0.181, 1.954, 5.641], [3.672, 9.9, 7.944], [10.276, 7.517, 10.043], [10.15, 7.222, 5.664], [4.59, 3.877, 9.591], [7.643, 7.976, 5.742], [10.327, 6.116, 9.214], [6.54, 6.491, 7.54], [8.519, 3.264, 5.372], [5.036, 10.513, 10.082], [1.176, 8.365, 12.17], [5.299, 6.483, 8.552], [2.772, 0.63, 7.343], [4.43, 5.187, 12.876], [8.272, 10.105, 11.446], [7.267, 3.893, 7.594], [9.726, 9.904, 8.813], [3.185, 5.209, 11.824], [4.418, 3.445, 8.043], [9.18, 8.419, 6.168], [9.658, 9.838, 5.493], [4.358, 3.107, 6.473], [4.987, 6.878, 5.461], [2.139, 1.494, 8.571], [0.262, 4.875, 11.862], [1.559, 10.446, 6.501], [3.409, 8.907, 13.048], [0.732, 6.16, 6.233], [6.57, 6.749, 5.952], [5.175, 7.98, 9.194], [3.713, 6.039, 6.124], [9.44, 8.628, 7.788], [3.912, 6.239, 7.728], [5.083, 2.557, 10.359], [4.255, 9.309, 9.348], [3.034, 6.739, 11.383], [8.556, 4.02, 8.549], [9.779, 0.637, 7.737], [4.756, 1.103, 12.517], [10.01, 6.271, 12.304], [2.232, 6.563, 5.731], [0.339, 2.07, 10.431], [5.501, 5.25, 9.597], [9.194, 8.842, 12.065], [8.461, 3.124, 9.904], [10.307, 7.75, 11.653], [7.074, 5.351, 5.301], [8.817, 5.601, 8.872], [9.773, 3.625, 12.151], [9.993, 3.36, 6.064], [0.496, 5.044, 10.253], [2.724, 1.097, 10.952], [3.708, 4.437, 5.776], [0.607, 10.121, 9.686], [3.584, 1.677, 6.384], [1.755, 4.75, 12.563], [7.146, 3.866, 5.97], [3.292, 4.311, 10.486], [3.004, 8.969, 10.313], [8.459, 9.961, 9.831], [2.731, 8.281, 11.74], [5.812, 2.971, 5.739], [2.277, 4.559, 17.619], [0.505, 7.115, 22.83], [7.508, 7.115, 22.823], [4.008, 0.496, 21.352], [5.757, 3.161, 22.453], [7.508, 0.498, 21.354], [5.758, 4.631, 21.06], [9.26, 7.16, 20.867], [9.257, 3.16, 22.459], [4.243, 3.139, 19.109], [2.076, 9.988, 18.307], [7.826, 6.396, 15.469], [9.413, 1.6, 18.657], [5.759, 7.159, 20.867], [9.258, 4.632, 21.069], [2.282, 2.973, 18.881], [3.169, 8.262, 17.594], [5.632, 1.065, 17.454], [4.798, 8.171, 19.04], [7.508, 5.746, 21.35], [7.504, 4.308, 22.88], [0.531, 5.812, 19.283], [0.508, 5.748, 21.355], [7.003, 6.228, 17.269], [9.024, 4.582, 16.898], [7.567, 5.777, 19.177], [9.929, 6.278, 15.728], [7.307, 10.24, 17.123], [2.79, 1.365, 17.762], [3.982, 10.14, 15.472], [2.254, 1.912, 20.87], [2.256, 9.884, 21.069], [9.375, 2.952, 15.548], [0.602, 0.525, 19.239], [0.183, 3.224, 19.146], [0.506, 0.498, 21.356], [5.759, 1.908, 20.87], [6.143, 2.492, 18.814], [2.254, 7.162, 20.872], [6.283, 4.031, 17.342], [4.008, 5.747, 21.351], [0.14, 4.483, 14.934], [4.009, 7.113, 22.825], [6.361, 8.216, 17.837], [9.257, 9.883, 21.064], [4.008, 4.306, 22.878], [3.912, 9.96, 19.304], [5.758, 9.88, 21.063], [4.093, 1.483, 16.143], [7.506, 0.674, 19.188], [8.066, 3.156, 19.021], [0.507, 1.866, 22.83], [0.688, 8.385, 18.326], [9.334, 4.771, 18.853], [2.257, 3.16, 22.456], [4.35, 3.644, 15.97], [7.506, 9.557, 22.88], [0.504, 9.558, 22.881], [9.31, 7.147, 17.55], [9.918, 7.75, 14.527], [2.075, 6.521, 18.26], [2.256, 8.411, 22.457], [4.008, 9.555, 22.879], [0.508, 4.308, 22.883], [9.117, 9.526, 17.781], [7.508, 1.865, 22.829], [1.362, 10.236, 16.238], [4.007, 1.864, 22.824], [2.258, 4.633, 21.066], [9.257, 1.911, 20.873], [5.758, 8.409, 22.453], [9.256, 8.409, 22.453], [3.467, 6.537, 14.516], [5.616, 7.273, 13.611], [1.438, 6.605, 16.257], [0.284, 2.117, 16.927], [8.309, 1.511, 16.77], [7.674, 3.187, 14.341], [2.391, 4.644, 15.32], [5.183, 4.496, 16.65], [5.79, 1.585, 14.796], [7.801, 7.988, 13.963], [6.692, 2.422, 14.546], [3.924, 6.357, 19.207], [5.275, 9.928, 13.664], [2.503, 8.44, 15.205], [4.582, 6.402, 13.698], [9.85, 8.38, 17.935], [-0.148, 1.474, 14.585], [7.076, 9.557, 15.281], [2.322, 2.12, 15.249], [5.11, 5.862, 16.626]]}, "run_times": ["melt and quench of 2 cells with the learned potential PET-MAD, 64 runs (164 atoms): 2,114 to 5,485 s each on 4 vCPUs (AMD EPYC, Intel Xeon).", "r²SCAN relaxation, 128 runs (164 atoms): 118 to 1,173 s each on 16 vCPUs (AMD EPYC, Intel Xeon).", "HSE06 single point, 4 runs (164 atoms): 602 to 1,145 s each on 16 vCPUs (Intel Xeon)."]}